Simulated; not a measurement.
{"material": "amorphous SiO₂/largely crystalline HfO₂ with an oxide layer of 50% Dy and 50% Gd, at 3.6×10¹⁴ cations/cm²", "family": "thinner and thicker dipole layers between amorphous silica and largely crystalline hafnia", "design": {"dopant": "Dy", "codopant": "Gd", "share": 50, "cations": 4}, "added_cations_1e14_per_cm2": {"Dy": 1.81, "Gd": 1.81}, "method": "Learned potentials made this structure. NEP89 quenched the two films, and PET-MAD relaxed them, and then, with every mass set to 25 u, melted the middle of the stack at 5000 K, held it at 3200 K for 4.5 ps, cooled it to 1400 K in 9 ps and then to 100 K, and relaxed it. r²SCAN in VASP at 420 eV (PAW, Γ point, dipole correction) then relaxed it for up to 12 steps, towards 0.12 eV/Å. Atoms tagged 0 stayed where the potentials put them, and those tagged 2 moved as one body. A threshold shift is the vacuum step of a blank, which is the same stack with a layer of HfO₂, less this stack's. The learned potential is poor for open 4f shells, so it melted Y in place of Dy, and only the DFT relaxation tells the two apart. There Dy is trivalent, with its 4f electrons held in the core, so their levels are left out of the gap. The learned potential is poor for open 4f shells, so it melted Y in place of Gd, and only the DFT relaxation tells the two apart. There Gd is trivalent, with its 4f electrons held in the core, so their levels are left out of the gap. Our DFT code has no PAW file of Eu, Gd or Yb with 4f in the core, so VASP calculated these cells. The undoped ones are our DFT code's. The blank's layer has as many cations as this one. What HSE06 adds to the blank is taken from a blank with eight. No cell was tested for whether bonds still join the silica to the hafnia.", "check_against_measurements": "At this dose the method failed its check. With La, Al and Y, mean shifts from the blank were 0.165 V off, where predicting no shift gives 0.166, though the three came out in the measured order. From the stack with no layer, which wasn't the check's zero, they were 0.05 V off. The measured values were interpolated or scaled from other doses, and the other elements and quantities are unchecked at this one. Measured with Dy alone, in other stacks: about −0.25 V from a 1 nm cap, of which an unknown share reached the interface (Van Elshocht et al., Journal of Vacuum Science and Technology B 27, 209, 2009). Measured with Gd alone, in other stacks: about −0.35 V from a cap of unknown dose, though +0.11 V without the gate's silicon overlayer (Caraveo-Frescas et al., Applied Physics Letters, 2012).", "limits": "There is no silicon channel, gate metal or fixed charge, and the layer was put at the interface by hand. The potentials have no explicit long-range electrostatics. PET-MAD's energies favour large dipoles more than r²SCAN's do, so it probably exaggerates differences between layers. The slab's free faces can set its gap. The melt's height is fixed by an assumed volume for each oxide, which the added thickness mostly repeats.", "note": "This is one small glass. Its step scatters from glass to glass by 0.6 to 1.2 V, depending on the layer, so only the mean of many is a prediction. A state's shares are of its weight inside VASP's PAW spheres, and another division would give other shares.", "caution": "Some of these results are doubtful; see the notes after them.", "zero_of_the_shifts": "The blank only adds HfO₂ to HfO₂, which should shift nothing, yet its vacuum step lies 0.21 ± 0.05 V from that of the stack with no layer, for an unknown cause. So the zero of these shifts is unsure by about that much, and those from the blank were mostly more negative than the measured ones.", "threshold_shift_of_all_cells_V": {"mean": -0.305, "standard_error": 0.072, "cells": 127, "mean_from_the_stack_with_no_layer": -0.09}, "r2SCAN": {"vacuum_step_hafnia_less_silica_eV": -1.072, "slab_gap_eV": 4.039, "highest_filled_state_shares": {"O": 0.91, "Si": 0.0, "Hf": 0.08, "Dy": 0.0, "Gd": 0.0}, "lowest_empty_state_shares": {"O": 0.38, "Si": 0.36, "Hf": 0.03, "Dy": 0.22, "Gd": 0.01}, "threshold_shift_V": -0.803, "largest_force_left_eV_per_angstrom": 0.134, "dopants": {"Dy": {"effective_coordination_number": 3.48, "oxygen_bond_angstrom": 2.131, "share_of_its_oxygens_on_Si": 0.88, "share_of_its_oxygens_on_Hf": 0.12}, "Gd": {"effective_coordination_number": 4.73, "oxygen_bond_angstrom": 2.276, "share_of_its_oxygens_on_Si": 0.64, "share_of_its_oxygens_on_Hf": 0.55}}, "Si_O_Si_bridges": 40, "oxygens_on_one_Si": 16, "O_O_bonds": 0}, "structure_from_the_learned_potentials": {"cell_angstrom": [10.5, 10.5, 28.0], "elements": "O Si Si Si O O O Si O O O Si Si O Si O Si Si Si O Si O O Si O O O Si Si O O O O O Si O O Si O O Si O O O O Si O O Si O O O O Si O Si O O O Si Si O O Si O O O O O O O O Hf O O Hf O O O O Hf O O Hf Hf O Hf O O O Hf O Hf O O O O O Hf O Hf O O O Hf O O Hf O O Hf Hf O O Hf O O O O Hf Hf O O O O Hf O Hf O O Hf O O O Hf O O O Hf O Hf O O Hf O Dy O O O Gd O Dy O Gd", "tags": "1110001111100100011011100101100111000101100000110010101100000111001000012121221112122112221111122121211122121111212222112211112222121122222211211111111111", "positions_angstrom": [[3.301, 5.547, 11.481], [4.167, 4.232, 11.451], [6.234, 7.495, 9.259], [1.159, 3.825, 6.023], [6.919, 7.622, 6.039], [6.469, 1.469, 6.26], [10.403, 4.321, 10.053], [9.342, 3.673, 11.119], [4.482, 0.59, 16.858], [6.563, 6.325, 13.028], [4.274, 0.131, 11.29], [8.874, 3.632, 6.349], [10.361, 4.846, 8.524], [3.79, 9.229, 15.33], [3.841, 4.795, 5.827], [1.033, 4.197, 7.61], [7.846, 0.888, 6.938], [8.334, 1.047, 10.053], [3.858, 9.604, 10.189], [4.77, 3.497, 5.428], [9.67, 2.269, 13.838], [2.021, 9.492, 10.364], [0.939, 7.944, 15.06], [8.081, 8.376, 6.923], [1.217, 0.791, 8.26], [10.106, 2.938, 12.374], [1.856, 8.238, 7.441], [6.543, 6.706, 14.61], [0.705, 10.326, 9.496], [8.982, 2.022, 6.642], [10.392, 9.069, 8.892], [8.373, 4.842, 11.697], [4.972, 8.331, 10.038], [8.563, 3.339, 14.42], [2.26, 1.358, 7.157], [3.602, 4.779, 7.426], [3.718, 9.927, 8.65], [0.551, 6.575, 14.214], [2.317, 4.683, 5.235], [8.474, 2.672, 10.2], [4.3, 0.248, 15.258], [7.567, 8.204, 8.482], [1.594, 2.268, 6.008], [10.159, 4.002, 5.397], [4.715, 6.122, 5.505], [6.066, 3.047, 6.311], [5.823, 4.316, 11.566], [7.244, 0.646, 11.16], [0.318, 7.854, 7.916], [0.245, 6.421, 8.69], [0.41, 6.822, 12.646], [8.157, 9.908, 6.382], [3.305, 1.369, 14.68], [4.162, 3.597, 8.368], [9.734, 5.768, 14.686], [6.906, 5.527, 11.679], [7.372, 3.883, 5.787], [3.384, 2.216, 7.97], [7.768, 0.681, 8.523], [3.17, 9.232, 7.274], [5.41, 7.195, 6.515], [4.007, 3.636, 9.943], [6.825, 6.528, 10.4], [8.76, 4.657, 15.311], [5.585, 6.609, 8.03], [2.811, 0.039, 6.381], [9.956, 0.558, 10.259], [9.612, 7.793, 6.795], [8.996, 4.578, 7.671], [4.389, 8.449, 6.583], [5.712, 3.369, 7.883], [5.041, 6.468, 15.322], [4.265, 0.069, 22.337], [1.728, 3.561, 16.937], [5.738, 0.07, 20.952], [3.273, 0.063, 18.587], [2.973, 8.826, 22.709], [8.258, 7.068, 20.757], [9.692, 8.915, 18.708], [7.257, 8.896, 19.171], [0.631, 1.636, 17.04], [8.261, 3.569, 20.759], [2.161, 7.043, 17.092], [4.266, 3.569, 22.339], [6.85, 5.322, 21.243], [4.349, 8.879, 18.575], [0.604, 5.408, 17.512], [5.733, 7.07, 20.95], [0.166, 1.819, 22.76], [0.166, 8.82, 22.762], [5.841, 1.925, 17.6], [9.713, 5.268, 18.971], [8.505, 3.628, 18.663], [7.099, 5.216, 19.107], [7.276, 5.368, 15.355], [3.012, 0.07, 20.751], [5.413, 8.818, 22.765], [1.808, 8.815, 19.044], [9.518, 3.569, 22.34], [1.866, 5.595, 14.614], [1.599, 5.324, 21.238], [1.849, 1.865, 18.899], [1.823, 0.018, 17.095], [4.54, 3.493, 16.961], [1.603, 1.821, 21.236], [0.482, 7.072, 20.947], [9.648, 1.896, 18.35], [6.853, 1.819, 21.245], [7.174, 0.43, 17.032], [7.182, 1.836, 19.173], [3.162, 7.438, 14.937], [8.415, 7.188, 18.652], [5.738, 3.57, 20.952], [6.996, 6.984, 17.332], [1.602, 8.822, 21.235], [0.487, 0.071, 20.946], [0.164, 5.321, 22.762], [5.411, 5.321, 22.765], [9.509, 4.216, 16.709], [3.176, 3.541, 18.534], [9.515, 7.07, 22.339], [8.264, 0.063, 20.759], [1.888, 5.233, 19.078], [9.962, 7.033, 17.174], [3.172, 7.819, 13.085], [8.409, 0.015, 18.587], [3.01, 3.572, 20.755], [9.52, 0.067, 22.338], [8.224, 5.322, 22.713], [8.226, 1.822, 22.714], [0.594, 8.768, 17.22], [2.97, 5.326, 22.709], [9.804, 10.372, 16.627], [7.081, 3.525, 17.2], [6.851, 8.82, 21.242], [3.006, 7.079, 20.753], [0.485, 3.572, 20.947], [2.974, 1.822, 22.708], [4.262, 7.071, 22.338], [5.414, 1.819, 22.765], [3.324, 7.253, 18.736], [4.4, 1.85, 19.017], [8.224, 8.819, 22.715], [5.994, 5.297, 17.288], [0.48, 2.297, 14.876], [5.561, 1.36, 12.365], [3.848, 3.142, 12.624], [5.731, 0.438, 14.418], [7.246, 8.112, 14.775], [7.853, 10.116, 15.124], [8.939, 0.866, 13.776], [2.053, 7.229, 11.468], [4.382, 5.54, 18.472], [2.524, 3.309, 14.559]]}, "structure_after_r2SCAN": {"cell_angstrom": [10.5, 10.5, 28.0], "elements": "O Si Si Si O O O Si O O O Si Si O Si O Si Si Si O Si O O Si O O O Si Si O O O O O Si O O Si O O Si O O O O Si O O Si O O O O Si O Si O O O Si Si O O Si O O O O O O O O Hf O O Hf O O O O Hf O O Hf Hf O Hf O O O Hf O Hf O O O O O Hf O Hf O O O Hf O O Hf O O Hf Hf O O Hf O O O O Hf Hf O O O O Hf O Hf O O Hf O O O Hf O O O Hf O Hf O O Hf O Dy O O O Gd O Dy O Gd", "tags": "1110001111100100011011100101100111000101100000110010101100000111001000012121221112122112221111122121211122121111212222112211112222121122222211211111111111", "positions_angstrom": [[3.538, 5.732, 11.328], [4.27, 4.344, 11.358], [6.237, 7.52, 9.239], [1.159, 3.825, 6.023], [6.919, 7.622, 6.039], [6.469, 1.469, 6.26], [10.476, 4.332, 10.032], [9.416, 3.701, 11.084], [4.616, 0.834, 16.622], [6.446, 6.292, 12.818], [4.309, 0.255, 11.21], [8.874, 3.632, 6.349], [10.361, 4.846, 8.524], [3.896, 9.426, 15.117], [3.841, 4.795, 5.827], [1.033, 4.197, 7.61], [7.846, 0.888, 6.938], [8.367, 1.066, 10.037], [3.887, 9.651, 10.192], [4.77, 3.497, 5.428], [9.839, 2.462, 13.776], [2.038, 9.545, 10.353], [1.006, 8.217, 14.771], [8.081, 8.376, 6.923], [1.217, 0.791, 8.26], [10.272, 3.05, 12.298], [1.856, 8.238, 7.441], [6.529, 6.881, 14.317], [0.714, 10.33, 9.497], [8.982, 2.022, 6.642], [10.392, 9.069, 8.892], [8.443, 4.872, 11.649], [5.012, 8.379, 10.034], [8.693, 3.547, 14.275], [2.26, 1.358, 7.157], [3.602, 4.779, 7.426], [3.718, 9.927, 8.65], [0.604, 6.811, 13.992], [2.317, 4.683, 5.235], [8.543, 2.691, 10.177], [4.374, 0.451, 15.044], [7.567, 8.204, 8.482], [1.594, 2.268, 6.008], [10.159, 4.002, 5.397], [4.715, 6.122, 5.505], [6.066, 3.047, 6.311], [5.941, 4.252, 11.324], [7.276, 0.703, 11.153], [0.318, 7.854, 7.916], [0.245, 6.421, 8.69], [0.485, 6.917, 12.402], [8.157, 9.908, 6.382], [3.357, 1.526, 14.456], [4.162, 3.597, 8.368], [9.744, 6.078, 14.459], [6.965, 5.504, 11.529], [7.372, 3.883, 5.787], [3.384, 2.216, 7.97], [7.768, 0.681, 8.523], [3.17, 9.232, 7.274], [5.41, 7.195, 6.515], [3.945, 3.623, 9.935], [6.904, 6.523, 10.292], [8.824, 4.929, 15.08], [5.585, 6.609, 8.03], [2.811, 0.039, 6.381], [9.964, 0.559, 10.251], [9.612, 7.793, 6.795], [8.996, 4.578, 7.671], [4.389, 8.449, 6.583], [5.712, 3.369, 7.883], [5.066, 6.683, 15.113], [4.428, 0.418, 22.034], [1.78, 3.896, 16.797], [5.9, 0.42, 20.65], [3.416, 0.37, 18.322], [3.135, 9.176, 22.407], [8.42, 7.418, 20.455], [9.83, 9.238, 18.479], [7.399, 9.233, 18.863], [0.736, 1.918, 16.86], [8.423, 3.919, 20.456], [2.267, 7.378, 16.817], [4.428, 3.919, 22.037], [7.012, 5.672, 20.941], [4.471, 9.183, 18.315], [0.704, 5.737, 17.27], [5.895, 7.42, 20.647], [0.329, 2.169, 22.458], [0.328, 9.17, 22.46], [5.956, 2.226, 17.3], [9.854, 5.583, 18.731], [8.603, 3.97, 18.388], [7.248, 5.603, 18.814], [7.321, 5.602, 15.103], [3.174, 0.42, 20.449], [5.576, 9.168, 22.462], [1.953, 9.123, 18.773], [9.68, 3.919, 22.038], [1.896, 5.846, 14.482], [1.761, 5.674, 20.935], [1.992, 2.169, 18.66], [1.962, 0.317, 16.859], [4.5, 3.728, 16.53], [1.765, 2.171, 20.934], [0.644, 7.422, 20.644], [9.746, 2.251, 18.128], [7.015, 2.169, 20.942], [7.306, 0.764, 16.759], [7.29, 2.169, 18.876], [3.187, 7.688, 14.699], [8.541, 7.528, 18.372], [5.9, 3.92, 20.65], [7.146, 7.32, 17.003], [1.764, 9.172, 20.933], [0.649, 0.421, 20.644], [0.326, 5.671, 22.46], [5.573, 5.67, 22.463], [9.553, 4.577, 16.503], [3.288, 3.873, 18.261], [9.678, 7.42, 22.037], [8.426, 0.413, 20.457], [2.036, 5.614, 18.805], [10.082, 7.372, 16.933], [3.2, 8.006, 12.834], [8.553, 0.355, 18.307], [3.172, 3.922, 20.453], [9.682, 0.417, 22.036], [8.386, 5.672, 22.411], [8.389, 2.172, 22.412], [0.716, 9.093, 17.002], [3.132, 5.675, 22.406], [9.935, 10.699, 16.474], [7.105, 3.871, 16.972], [7.013, 9.17, 20.94], [3.168, 7.429, 20.451], [0.647, 3.922, 20.645], [3.136, 2.172, 22.406], [4.425, 7.421, 22.035], [5.576, 2.169, 22.463], [3.446, 7.561, 18.446], [4.529, 2.212, 18.709], [8.386, 9.169, 22.413], [6.118, 5.666, 17.009], [0.615, 2.553, 14.828], [5.588, 1.551, 12.199], [3.99, 3.378, 12.624], [5.811, 0.658, 14.215], [7.218, 8.297, 14.332], [7.892, 10.281, 14.864], [9.134, 1.048, 13.681], [2.118, 7.276, 11.236], [4.49, 5.818, 18.156], [2.874, 3.593, 14.632]]}, "notes_on_the_results": {"known_limit": "Where our DFT code holds a lanthanide's 4f shell in the core, it uses pslibrary's PAW files with an added f projector. That projector was set by agreement with VASP, so a repeat in VASP isn't wholly independent. "}, "run_times": ["melt and quench of 2 cells with the learned potential PET-MAD, 64 runs (154 atoms): 1,922 to 4,210 s each on 4 vCPUs (AMD EPYC, Intel Xeon).", "r²SCAN relaxation in VASP, 128 runs (154 atoms): 624 to 10,352 s each on 16 vCPUs (AMD EPYC, Intel Xeon).", "HSE06 single point in VASP, 4 runs (154 atoms): 999 to 1,909 s each on 16 vCPUs (AMD EPYC, Intel Xeon)."]}